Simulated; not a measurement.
{"formula": "Sr2CaWO6", "space_group": "I4/m", "property": "infrared spectrum", "method": {"name": "r²SCAN, from the harmonic vibrations at Γ and the Born charges", "program": "dft", "known_error": "In our tests of r²SCAN on 200 measured infrared and Raman lines of 41 crystals, half of the frequencies were within 1.6% and nine in ten within 7%, soft ones worst, but no intensity was compared with a measurement."}, "notes": ["By symmetry, the optical modes are 3Ag + 3Bg + 3Eg, seen in Raman spectra alone; 4Au + 5Eu, seen in infrared spectra alone; and Bu, seen in neither.", "Only a few kinds of bond are examined in naming a mode's motion, so it may also stretch others.", "An imaginary frequency means that in r²SCAN the crystal would distort along that vibration.", "The lines are at their harmonic, transverse frequencies, and a negative one is imaginary. Stability away from Γ wasn't calculated. Intensities are areas, averaged over directions and for a mole of the formula as it's written. A relative one has the largest as 100, and is null where symmetry forbids the line. Brackets give the direction of the field that is absorbed. Only the main shares of the kinetic energy are given.", "The values leave out spin–orbit coupling.", "The remaining notes are on the crystal's structure and ground state.", "A real form can lie above another if it is made at high pressure or temperature. DFT can also misrank two forms, as r²SCAN puts rutile above anatase, and hcp Co above bcc.", "In a wide-gap oxide of Ti, V, Nb, Ta, Mo or W, the gap in r²SCAN is typically 0 to 15% below the measured edge of absorption, by our tests."], "structure": {"cell": {"a": 5.754, "c": 8.355}, "sites": [["Sr", "4d", 0, 0.5, 0.25], ["Ca", "2a", 0, 0, 0], ["W", "2b", 0, 0, 0.5], ["O", "4e", 0, 0, 0.2694], ["O", "8h", 0.2091, 0.3366, 0]], "relaxed_in": "r²SCAN", "starting_structure": "a calculated one from the Materials Project"}, "values": {"infrared_active_lines": 9, "strongest_line_cm-1": null, "as_calculated_for_the_unstable_structure": {"strongest_line_cm-1": 578, "its_intensity_km_per_mol": 2948, "total_intensity_km_per_mol": 10306, "highest_polar_longitudinal_frequency_cm-1": 760, "lines": [{"frequency_cm-1": -85, "symmetry": "Eg", "relative_intensity": null, "raman_active": true, "kinetic_energy": "O 83%, Sr 17%", "motion": "turns WO₆ groups"}, {"frequency_cm-1": 94, "symmetry": "Eu (⊥ c)", "relative_intensity": 31, "raman_active": false, "kinetic_energy": "Sr 56%, O 29%"}, {"frequency_cm-1": 134, "symmetry": "Eg", "relative_intensity": null, "raman_active": true, "kinetic_energy": "Sr 82%, O 18%"}, {"frequency_cm-1": 139, "symmetry": "Bg", "relative_intensity": null, "raman_active": true, "kinetic_energy": "Sr 100%"}, {"frequency_cm-1": 152, "symmetry": "Au (∥ c)", "relative_intensity": 8, "raman_active": false, "kinetic_energy": "Sr 64%, W 25%"}, {"frequency_cm-1": 203, "symmetry": "Eu (⊥ c)", "relative_intensity": 13, "raman_active": false, "kinetic_energy": "O 77%", "motion": "bends WO₆ groups"}, {"frequency_cm-1": 246, "symmetry": "Ag", "relative_intensity": null, "raman_active": true, "kinetic_energy": "O 100%", "motion": "turns WO₆ groups"}, {"frequency_cm-1": 256, "symmetry": "Eu (⊥ c)", "relative_intensity": 46, "raman_active": false, "kinetic_energy": "O 43%, Ca 38%, W 18%"}, {"frequency_cm-1": 258, "symmetry": "Bu", "relative_intensity": null, "raman_active": false, "kinetic_energy": "O 100%", "motion": "bends WO₆ groups"}, {"frequency_cm-1": 277, "symmetry": "Au (∥ c)", "relative_intensity": 61, "raman_active": false, "kinetic_energy": "O 66%, Ca 24%", "motion": "bends WO₆ groups"}, {"frequency_cm-1": 318, "symmetry": "Au (∥ c)", "relative_intensity": 2, "raman_active": false, "kinetic_energy": "Ca 66%, W 26%"}, {"frequency_cm-1": 324, "symmetry": "Eu (⊥ c)", "relative_intensity": 38, "raman_active": false, "kinetic_energy": "Ca 42%, O 35%, W 23%"}, {"frequency_cm-1": 422, "symmetry": "Eg", "relative_intensity": null, "raman_active": true, "kinetic_energy": "O 99%", "motion": "bends WO₆ groups"}, {"frequency_cm-1": 448, "symmetry": "Bg", "relative_intensity": null, "raman_active": true, "kinetic_energy": "O 100%", "motion": "bends WO₆ groups"}, {"frequency_cm-1": 578, "symmetry": "Eu (⊥ c)", "relative_intensity": 100, "raman_active": false, "kinetic_energy": "O 97%", "motion": "stretches W–O antisymmetrically"}, {"frequency_cm-1": 608, "symmetry": "Au (∥ c)", "relative_intensity": 49, "raman_active": false, "kinetic_energy": "O 97%", "motion": "stretches W–O antisymmetrically"}, {"frequency_cm-1": 608, "symmetry": "Ag", "relative_intensity": null, "raman_active": true, "kinetic_energy": "O 100%", "motion": "stretches W–O antisymmetrically"}, {"frequency_cm-1": 612, "symmetry": "Bg", "relative_intensity": null, "raman_active": true, "kinetic_energy": "O 100%", "motion": "stretches W–O antisymmetrically"}, {"frequency_cm-1": 838, "symmetry": "Ag", "relative_intensity": null, "raman_active": true, "kinetic_energy": "O 100%", "motion": "stretches W–O symmetrically"}]}}, "ground_state": {"method": "r²SCAN", "program": "dft", "energy_above_hull_meV_per_atom": 17, "magnetic_order": "none"}, "notes_on_the_results": {"notes": ["No line or strength counts as a value, since the structure is unstable.", "The Born charges, as means over directions and each element's atoms, are 2.52 for Sr, 3.00 for Ca, 7.12 for W and −2.53 for O. A line's dipole needn't follow from the mean Born charges, since their principal values run from −4.13 to −1.63 for O.", "The remaining notes are on the crystal's structure and ground state.", "The crystal lies 17 meV per atom above another structure of this formula, a measured one (COD 2104688) in space group P2_1/c."]}, "run_times": {"this_property": ["r²SCAN DFPT Γ-point phonons, permittivity and Born charges with their ground state (10 atoms, 4×4×4 k-mesh, further k-points of its own for the field's response): 13 s on 16 vCPUs (AMD EPYC)."]}}